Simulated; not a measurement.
{"material": "amorphous Ga₀.₇La₀.₃O₁.₂₉N₀.₁₄ on GaN", "family": "amorphous insulators on GaN and silicon carbide", "design": {"channel": "GaN", "host": "Ga", "guest": "La", "share": 0.3, "nitrogen": 0.1}, "what": "one periodic stack of amorphous Ga₀.₇La₀.₃O₁.₂₉N₀.₁₄ and GaN(0001), with two interfaces", "formula": "Ga155La15H18N128O72", "method": "Quenched from the melt with the learned potential PET-MAD, and partly relaxed in r²SCAN with the channel's inner planes held. The barriers use this stack's line-up, HSE06 edges for the channel, and dielectric-dependent PBE0 edges for the vibrating glass. The channel is two mirrored halves, whose backs are capped with hydrogen and face each other across a gap.", "check_against_measurements": {"summary": "Barriers for holes were compared with 18 photoemission values from three groups, mostly of simple oxides on GaN. A change of insulator within one group's values was 0.63 eV off, against 1.03 eV for predicting no change, but among the metal oxides alone it was hardly better than predicting no change. Barriers for electrons failed the same check (1.6 eV off, no better than no change), and oxynitrides, the interface's own dipole and the other properties are unchecked.", "properties": {"barrier for holes": {"bar": "missed, with an error in a change of 0.63 eV, where 0.5 was allowed and predicting no change gives 1.03", "least_change_taken_as_resolved": "0.65 eV"}}, "failed": {"barrier for electrons": "an error in a change of 1.63 eV, against a bar of 0.50 and 1.60 for predicting no change"}}, "known_limit": "Against 12 measured cases on GaN and SiC, ten of this method's conduction edges were within about 0.8 eV, as often high as low. MgO's was about 3 eV too low, and that of an oxide of Al and Ti 1.5 eV too high. So a change in the barrier for electrons between insulators was no better than predicting none.", "caveats": ["By our own rule, a cell is partly crystallised if its cations' strongest Bragg peak is over half a perfect crystal's. Glassy ones have 0.15 to 0.4 of it, and some lie between.", "The hybrid's gaps of these glasses can miss those of real films by about 2 eV either way. Silica's is 9.9 eV against a measured 8.9 (Afanas'ev and Stesmans, 2000), and MgO's barriers on GaN are 2.3 eV for holes and 0.1 for electrons, against a measured 1.2 and 2.8 (Supardan and colleagues, 2019)."], "against_photoemission": "This very pair wasn't compared. In the check's Ga₂O₃ on GaN, the insulator's conduction edge over the channel's valence edge is 0.38 eV below one group's measured value, and the barrier for holes is within 0.1 eV of one group's measured value. Nitrogen moves the valence edge, and this design may miss by another amount.", "quench_ps": 13.8, "partly_crystallised": false, "strongest_bragg_peak_of_the_cations": 0.216, "barriers_ev": {"electrons": 0.414, "holes": 1.089}, "r2scan_gap_at_one_k_point_ev": 2.103, "largest_force_left_ev_angstrom": 0.101, "structure_from_learned_potential": {"lattice_angstrom": [[9.567, 5.524, 0.0], [-9.567, 5.524, 0.0], [0.0, 0.0, 47.863]], "sites_fractional": [["Ga", 0.0011, 0.496, 0.5855], ["Ga", 0.1701, 0.8304, 0.5853], ["Ga", 0.0029, 0.995, 0.5867], ["Ga", 0.1652, 0.3297, 0.5843], ["Ga", 0.3327, 0.662, 0.5873], ["Ga", 0.3367, 0.1582, 0.5839], ["Ga", 0.4983, 0.4943, 0.5852], ["Ga", 0.6741, 0.8289, 0.5864], ["Ga", 0.502, 0.9943, 0.5891], ["Ga", 0.6661, 0.3288, 0.5865], ["Ga", 0.8322, 0.6612, 0.5874], ["Ga", 0.8385, 0.1617, 0.5851], ["N", 0.1678, 0.6615, 0.5726], ["N", 0.3402, 0.9953, 0.5718], ["N", 0.1683, 0.1632, 0.5727], ["N", 0.3319, 0.4961, 0.5726], ["N", 0.5034, 0.8288, 0.5745], ["N", 0.5013, 0.3295, 0.572], ["N", 0.6667, 0.6592, 0.5729], ["N", 0.8373, 0.9957, 0.5723], ["N", 0.6688, 0.1611, 0.5741], ["N", 0.834, 0.4966, 0.5733], ["N", 0.9987, 0.8276, 0.5734], ["N", 0.0012, 0.3308, 0.5721], ["Ga", 0.1672, 0.666, 0.532], ["Ga", 0.3349, 0.9993, 0.5316], ["Ga", 0.1665, 0.1659, 0.5318], ["Ga", 0.3333, 0.5002, 0.5318], ["Ga", 0.5005, 0.8333, 0.533], ["Ga", 0.5005, 0.3331, 0.5316], ["Ga", 0.667, 0.6658, 0.5321], ["Ga", 0.8339, 0.9992, 0.5318], ["Ga", 0.666, 0.1653, 0.5327], ["Ga", 0.8331, 0.4998, 0.5323], ["Ga", 0.9995, 0.8325, 0.5323], ["Ga", 0.0, 0.3333, 0.5314], ["N", 0.0, 0.5, 0.5186], ["N", 0.1667, 0.8333, 0.5186], ["N", 0.0, 0.0, 0.5186], ["N", 0.1667, 0.3333, 0.5186], ["N", 0.3333, 0.6667, 0.5186], ["N", 0.3333, 0.1667, 0.5186], ["N", 0.5, 0.5, 0.5186], ["N", 0.6667, 0.8333, 0.5186], ["N", 0.5, 0.0, 0.5186], ["N", 0.6667, 0.3333, 0.5186], ["N", 0.8333, 0.6667, 0.5186], ["N", 0.8333, 0.1667, 0.5186], ["Ga", 0.0, 0.5, 0.4777], ["Ga", 0.1667, 0.8333, 0.4777], ["Ga", 0.0, 0.0, 0.4777], ["Ga", 0.1667, 0.3333, 0.4777], ["Ga", 0.3333, 0.6667, 0.4777], ["Ga", 0.3333, 0.1667, 0.4777], ["Ga", 0.5, 0.5, 0.4777], ["Ga", 0.6667, 0.8333, 0.4777], ["Ga", 0.5, 0.0, 0.4777], ["Ga", 0.6667, 0.3333, 0.4777], ["Ga", 0.8333, 0.6667, 0.4777], ["Ga", 0.8333, 0.1667, 0.4777], ["N", 0.1667, 0.6667, 0.4643], ["N", 0.3333, 1.0, 0.4643], ["N", 0.1667, 0.1667, 0.4643], ["N", 0.3333, 0.5, 0.4643], ["N", 0.5, 0.8333, 0.4643], ["N", 0.5, 0.3333, 0.4643], ["N", 0.6667, 0.6667, 0.4643], ["N", 0.8333, 1.0, 0.4643], ["N", 0.6667, 0.1667, 0.4643], ["N", 0.8333, 0.5, 0.4643], ["N", 0.0, 0.8333, 0.4643], ["N", 1.0, 0.3333, 0.4643], ["Ga", 0.1667, 0.6667, 0.4234], ["Ga", 0.3333, 1.0, 0.4234], ["Ga", 0.1667, 0.1667, 0.4234], ["Ga", 0.3333, 0.5, 0.4234], ["Ga", 0.5, 0.8333, 0.4234], ["Ga", 0.5, 0.3333, 0.4234], ["Ga", 0.6667, 0.6667, 0.4234], ["Ga", 0.8333, 1.0, 0.4234], ["Ga", 0.6667, 0.1667, 0.4234], ["Ga", 0.8333, 0.5, 0.4234], ["Ga", 0.0, 0.8333, 0.4234], ["Ga", 1.0, 0.3333, 0.4234], ["N", 0.0, 0.5, 0.41], ["N", 0.1667, 0.8333, 0.41], ["N", 0.0, 0.0, 0.41], ["N", 0.1667, 0.3333, 0.41], ["N", 0.3333, 0.6667, 0.41], ["N", 0.3333, 0.1667, 0.41], ["N", 0.5, 0.5, 0.41], ["N", 0.6667, 0.8333, 0.41], ["N", 0.5, 0.0, 0.41], ["N", 0.6667, 0.3333, 0.41], ["N", 0.8333, 0.6667, 0.41], ["N", 0.8333, 0.1667, 0.41], ["Ga", 0.0, 0.5, 0.3692], ["Ga", 0.1667, 0.8333, 0.3692], ["Ga", 0.0, 0.0, 0.3692], ["Ga", 0.1667, 0.3333, 0.3692], ["Ga", 0.3333, 0.6667, 0.3692], ["Ga", 0.3333, 0.1667, 0.3692], ["Ga", 0.5, 0.5, 0.3692], ["Ga", 0.6667, 0.8333, 0.3692], ["Ga", 0.5, 0.0, 0.3692], ["Ga", 0.6667, 0.3333, 0.3692], ["Ga", 0.8333, 0.6667, 0.3692], ["Ga", 0.8333, 0.1667, 0.3692], ["N", 0.1667, 0.6667, 0.3558], ["N", 0.3333, 1.0, 0.3558], ["N", 0.1667, 0.1667, 0.3558], ["N", 0.3333, 0.5, 0.3558], ["N", 0.5, 0.8333, 0.3558], ["N", 0.5, 0.3333, 0.3558], ["N", 0.6667, 0.6667, 0.3558], ["N", 0.8333, 1.0, 0.3558], ["N", 0.6667, 0.1667, 0.3558], ["N", 0.8333, 0.5, 0.3558], ["N", 0.0, 0.8333, 0.3558], ["N", 1.0, 0.3333, 0.3558], ["H", 0.3333, 1.0, 0.3345], ["H", 0.1667, 0.1667, 0.3345], ["H", 0.3333, 0.5, 0.3345], ["H", 0.5, 0.8333, 0.3345], ["H", 0.6667, 0.6667, 0.3345], ["H", 0.6667, 0.1667, 0.3345], ["H", 0.8333, 0.5, 0.3345], ["H", 0.0, 0.8333, 0.3345], ["H", 1.0, 0.3333, 0.3345], ["Ga", 0.0017, 0.503, 0.9984], ["Ga", 0.1632, 0.8325, 0.0039], ["Ga", 0.9942, 0.9972, 0.0], ["Ga", 0.1594, 0.3308, 0.0035], ["Ga", 0.3326, 0.6649, 0.0], ["Ga", 0.3322, 0.1684, 0.0029], ["Ga", 0.4976, 0.4987, 0.0015], ["Ga", 0.6636, 0.8311, 0.0001], ["Ga", 0.4939, 0.9961, 0.9972], ["Ga", 0.6679, 0.3329, 0.9988], ["Ga", 0.8315, 0.6646, 0.0], ["Ga", 0.8284, 0.1652, 0.0001], ["N", 0.1676, 0.6658, 0.0136], ["N", 0.3334, 0.0014, 0.0139], ["N", 0.1612, 0.1632, 0.0145], ["N", 0.3303, 0.4986, 0.0141], ["N", 0.4977, 0.8328, 0.0128], ["N", 0.5017, 0.3342, 0.0133], ["N", 0.6647, 0.6647, 0.0135], ["N", 0.8293, 0.9984, 0.0129], ["N", 0.66, 0.1628, 0.0125], ["N", 0.8336, 0.4993, 0.0131], ["N", 0.9942, 0.8315, 0.0144], ["N", 0.9937, 0.3335, 0.014], ["Ga", 0.1666, 0.6653, 0.0545], ["Ga", 0.3348, 0.0004, 0.0546], ["Ga", 0.1655, 0.1655, 0.055], ["Ga", 0.3334, 0.5006, 0.0548], ["Ga", 0.4999, 0.834, 0.0538], ["Ga", 0.5013, 0.3338, 0.0544], ["Ga", 0.6669, 0.6668, 0.0543], ["Ga", 0.8329, 0.0, 0.0541], ["Ga", 0.6653, 0.1659, 0.0535], ["Ga", 0.8336, 0.4997, 0.0538], ["Ga", 0.9984, 0.833, 0.0548], ["Ga", 0.9984, 0.3336, 0.0545], ["N", 0.0, 0.5, 0.0676], ["N", 0.1667, 0.8333, 0.0676], ["N", 0.0, 0.0, 0.0676], ["N", 0.1667, 0.3333, 0.0676], ["N", 0.3333, 0.6667, 0.0676], ["N", 0.3333, 0.1667, 0.0676], ["N", 0.5, 0.5, 0.0676], ["N", 0.6667, 0.8333, 0.0676], ["N", 0.5, 0.0, 0.0676], ["N", 0.6667, 0.3333, 0.0676], ["N", 0.8333, 0.6667, 0.0676], ["N", 0.8333, 0.1667, 0.0676], ["Ga", 0.0, 0.5, 0.1085], ["Ga", 0.1667, 0.8333, 0.1085], ["Ga", 0.0, 0.0, 0.1085], ["Ga", 0.1667, 0.3333, 0.1085], ["Ga", 0.3333, 0.6667, 0.1085], ["Ga", 0.3333, 0.1667, 0.1085], ["Ga", 0.5, 0.5, 0.1085], ["Ga", 0.6667, 0.8333, 0.1085], ["Ga", 0.5, 0.0, 0.1085], ["Ga", 0.6667, 0.3333, 0.1085], ["Ga", 0.8333, 0.6667, 0.1085], ["Ga", 0.8333, 0.1667, 0.1085], ["N", 0.1667, 0.6667, 0.1219], ["N", 0.3333, 1.0, 0.1219], ["N", 0.1667, 0.1667, 0.1219], ["N", 0.3333, 0.5, 0.1219], ["N", 0.5, 0.8333, 0.1219], ["N", 0.5, 0.3333, 0.1219], ["N", 0.6667, 0.6667, 0.1219], ["N", 0.8333, 1.0, 0.1219], ["N", 0.6667, 0.1667, 0.1219], ["N", 0.8333, 0.5, 0.1219], ["N", 0.0, 0.8333, 0.1219], ["N", 1.0, 0.3333, 0.1219], ["Ga", 0.1667, 0.6667, 0.1628], ["Ga", 0.3333, 1.0, 0.1628], ["Ga", 0.1667, 0.1667, 0.1628], ["Ga", 0.3333, 0.5, 0.1628], ["Ga", 0.5, 0.8333, 0.1628], ["Ga", 0.5, 0.3333, 0.1628], ["Ga", 0.6667, 0.6667, 0.1628], ["Ga", 0.8333, 1.0, 0.1628], ["Ga", 0.6667, 0.1667, 0.1628], ["Ga", 0.8333, 0.5, 0.1628], ["Ga", 0.0, 0.8333, 0.1628], ["Ga", 1.0, 0.3333, 0.1628], ["N", 0.0, 0.5, 0.1762], ["N", 0.1667, 0.8333, 0.1762], ["N", 0.0, 0.0, 0.1762], ["N", 0.1667, 0.3333, 0.1762], ["N", 0.3333, 0.6667, 0.1762], ["N", 0.3333, 0.1667, 0.1762], ["N", 0.5, 0.5, 0.1762], ["N", 0.6667, 0.8333, 0.1762], ["N", 0.5, 0.0, 0.1762], ["N", 0.6667, 0.3333, 0.1762], ["N", 0.8333, 0.6667, 0.1762], ["N", 0.8333, 0.1667, 0.1762], ["Ga", 0.0, 0.5, 0.2171], ["Ga", 0.1667, 0.8333, 0.2171], ["Ga", 0.0, 0.0, 0.2171], ["Ga", 0.1667, 0.3333, 0.2171], ["Ga", 0.3333, 0.6667, 0.2171], ["Ga", 0.3333, 0.1667, 0.2171], ["Ga", 0.5, 0.5, 0.2171], ["Ga", 0.6667, 0.8333, 0.2171], ["Ga", 0.5, 0.0, 0.2171], ["Ga", 0.6667, 0.3333, 0.2171], ["Ga", 0.8333, 0.6667, 0.2171], ["Ga", 0.8333, 0.1667, 0.2171], ["N", 0.1667, 0.6667, 0.2304], ["N", 0.3333, 1.0, 0.2304], ["N", 0.1667, 0.1667, 0.2304], ["N", 0.3333, 0.5, 0.2304], ["N", 0.5, 0.8333, 0.2304], ["N", 0.5, 0.3333, 0.2304], ["N", 0.6667, 0.6667, 0.2304], ["N", 0.8333, 1.0, 0.2304], ["N", 0.6667, 0.1667, 0.2304], ["N", 0.8333, 0.5, 0.2304], ["N", 0.0, 0.8333, 0.2304], ["N", 1.0, 0.3333, 0.2304], ["H", 0.3333, 1.0, 0.2517], ["H", 0.1667, 0.1667, 0.2517], ["H", 0.3333, 0.5, 0.2517], ["H", 0.5, 0.8333, 0.2517], ["H", 0.6667, 0.6667, 0.2517], ["H", 0.6667, 0.1667, 0.2517], ["H", 0.8333, 0.5, 0.2517], ["H", 0.0, 0.8333, 0.2517], ["H", 1.0, 0.3333, 0.2517], ["O", 0.6287, 0.8751, 0.7817], ["O", 0.6968, 0.6101, 0.8679], ["O", 0.9223, 0.1039, 0.7797], ["Ga", 0.3771, 0.8005, 0.7204], ["La", 0.8128, 0.8019, 0.9284], ["Ga", 0.6065, 0.9679, 0.856], ["Ga", 0.279, 0.9389, 0.8356], ["O", 0.1619, 0.8459, 0.9658], ["O", 0.8012, 0.7756, 0.8022], ["La", 0.8189, 0.4273, 0.7202], ["La", 0.703, 0.1169, 0.7847], ["Ga", 0.1333, 0.0064, 0.8872], ["N", 0.0247, 0.126, 0.6812], ["Ga", 0.4578, 0.2807, 0.7357], ["O", 0.2226, 0.8848, 0.715], ["O", 0.5141, 0.9917, 0.6286], ["O", 0.1495, 0.7992, 0.8144], ["Ga", 0.6121, 0.1152, 0.7161], ["Ga", 0.8581, 0.0753, 0.7032], ["N", 0.8093, 0.2061, 0.7162], ["O", 0.7554, 0.1008, 0.8332], ["O", 0.1518, 0.8835, 0.865], ["O", 0.0162, 0.0009, 0.8247], ["N", 0.8426, 0.5157, 0.906], ["N", 0.0129, 0.5101, 0.9579], ["Ga", 0.9398, 0.9533, 0.7892], ["O", 0.4848, 0.9889, 0.9586], ["O", 0.5128, 0.5762, 0.8044], ["O", 0.9419, 0.9372, 0.8897], ["O", 0.8868, 0.6013, 0.7586], ["O", 0.0124, 0.0028, 0.6257], ["O", 0.8355, 0.176, 0.9616], ["Ga", 0.8756, 0.7608, 0.7403], ["O", 0.6621, 0.3262, 0.6246], ["Ga", 0.2028, 0.5293, 0.8609], ["Ga", 0.0062, 0.1511, 0.6421], ["O", 0.1575, 0.5964, 0.8923], ["O", 0.6047, 0.2502, 0.8078], ["La", 0.8609, 0.8386, 0.66], ["La", 0.093, 0.6193, 0.7866], ["N", 0.3588, 0.4908, 0.8614], ["O", 0.5415, 0.9469, 0.7346], ["Ga", 0.4246, 0.1785, 0.7907], ["Ga", 0.1879, 0.1549, 0.8301], ["O", 0.6836, 0.6705, 0.7475], ["Ga", 0.6379, 0.8356, 0.7441], ["N", 0.4955, 0.2938, 0.8811], ["O", 0.9954, 0.9802, 0.9608], ["O", 0.211, 0.9745, 0.9174], ["Ga", 0.168, 0.0052, 0.9518], ["La", 0.5946, 0.4327, 0.6591], ["Ga", 0.3073, 0.3318, 0.949], ["O", 0.0739, 0.6988, 0.6642], ["O", 0.9977, 0.4831, 0.6246], ["O", 0.6849, 0.3406, 0.96], ["O", 0.1601, 0.3169, 0.6261], ["La", 0.928, 0.7561, 0.8443], ["N", 0.599, 0.8009, 0.848], ["O", 0.5649, 0.683, 0.9107], ["O", 0.4689, 0.4693, 0.6237], ["Ga", 0.5784, 0.6029, 0.7133], ["La", 0.1743, 0.5393, 0.6597], ["O", 0.8734, 0.546, 0.8212], ["O", 0.269, 0.1715, 0.7254], ["Ga", 0.2068, 0.9938, 0.7426], ["O", 0.9157, 0.724, 0.7054], ["O", 0.3436, 0.2864, 0.671], ["O", 0.9995, 0.3926, 0.8581], ["Ga", 0.1902, 0.5091, 0.7307], ["O", 0.1899, 0.3064, 0.8126], ["Ga", 0.6262, 0.7679, 0.8113], ["O", 0.8256, 0.6459, 0.6275], ["La", 0.7181, 0.19, 0.6527], ["Ga", 0.4949, 0.6576, 0.9461], ["Ga", 0.8415, 0.5026, 0.9459], ["O", 0.5666, 0.4306, 0.7128], ["O", 0.3306, 0.6474, 0.6259], ["O", 0.8132, 0.9198, 0.7273], ["O", 0.3362, 0.157, 0.6224], ["O", 0.3418, 0.0294, 0.7676], ["O", 0.3442, 0.6661, 0.9601], ["Ga", 0.9987, 0.3337, 0.9483], ["Ga", 0.3417, 0.4923, 0.8204], ["O", 0.3118, 0.1772, 0.9639], ["La", 0.6823, 0.5145, 0.7878], ["O", 0.1302, 0.4237, 0.7638], ["O", 0.6373, 0.6573, 0.6772], ["O", 0.704, 0.8188, 0.6238], ["O", 0.468, 0.49, 0.9623], ["Ga", 0.5221, 0.2064, 0.8482], ["O", 0.2389, 0.4292, 0.7029], ["O", 0.9139, 0.3386, 0.7987], ["O", 0.2336, 0.5794, 0.8233], ["O", 0.5983, 0.2357, 0.7429], ["O", 0.0616, 0.5431, 0.71], ["O", 0.6566, 0.805, 0.9616], ["O", 0.5266, 0.1273, 0.6843], ["O", 0.7348, 0.9777, 0.6731], ["Ga", 0.3147, 0.3009, 0.6338], ["O", 0.1749, 0.1746, 0.869], ["O", 0.4629, 0.0068, 0.8503], ["O", 0.8695, 0.1661, 0.6235], ["O", 0.3389, 0.7657, 0.683], ["O", 0.0268, 0.9086, 0.7598], ["O", 0.2603, 0.6854, 0.7475], ["O", 0.9396, 0.2926, 0.9113], ["Ga", 0.0803, 0.718, 0.7019], ["La", 0.6502, 0.1444, 0.9305], ["Ga", 0.0464, 0.2849, 0.7883], ["Ga", 0.9195, 0.5685, 0.6439], ["Ga", 0.8542, 0.3742, 0.8323], ["La", 0.9098, 0.1312, 0.8717], ["O", 0.8096, 0.4422, 0.672], ["Ga", 0.6815, 0.4435, 0.8823], ["La", 0.2271, 0.7478, 0.9325], ["O", 0.148, 0.3241, 0.9647], ["O", 0.1933, 0.8464, 0.622], ["La", 0.3094, 0.974, 0.6556], ["O", 0.4531, 0.337, 0.7719], ["O", 0.6891, 0.0331, 0.8915], ["O", 0.7211, 0.3165, 0.8597], ["O", 0.2694, 0.3412, 0.914], ["Ga", 0.5464, 0.6475, 0.8716], ["Ga", 0.3508, 0.3351, 0.8818], ["N", 0.3396, 0.1307, 0.8262], ["Ga", 0.2029, 0.2463, 0.6964], ["Ga", 0.9638, 0.4542, 0.8934], ["O", 0.8276, 0.6518, 0.9611], ["O", 0.4876, 0.6967, 0.7233], ["La", 0.5328, 0.7961, 0.6528]]}, "structure_after_r2scan": {"lattice_angstrom": [[9.567, 5.524, 0.0], [-9.567, 5.524, 0.0], [0.0, 0.0, 47.863]], "sites_fractional": [["Ga", 0.0007, 0.5002, 0.5858], ["Ga", 0.1735, 0.8325, 0.5855], ["Ga", 0.0034, 0.9995, 0.5866], ["Ga", 0.1651, 0.3339, 0.5841], ["Ga", 0.3344, 0.6653, 0.5875], ["Ga", 0.336, 0.1633, 0.5838], ["Ga", 0.4996, 0.4983, 0.5847], ["Ga", 0.6727, 0.8325, 0.5866], ["Ga", 0.5025, 0.9987, 0.5895], ["Ga", 0.6658, 0.3325, 0.5867], ["Ga", 0.8318, 0.6651, 0.5866], ["Ga", 0.8377, 0.1649, 0.5851], ["N", 0.1685, 0.6628, 0.5724], ["N", 0.3406, 0.0002, 0.5721], ["N", 0.1677, 0.167, 0.5724], ["N", 0.3327, 0.4995, 0.5724], ["N", 0.503, 0.8329, 0.5744], ["N", 0.5017, 0.3326, 0.5717], ["N", 0.6672, 0.664, 0.5725], ["N", 0.8374, 0.999, 0.5723], ["N", 0.6689, 0.1651, 0.574], ["N", 0.834, 0.5, 0.5731], ["N", 0.0021, 0.8318, 0.5738], ["N", 0.0006, 0.3347, 0.5722], ["Ga", 0.1673, 0.666, 0.5321], ["Ga", 0.3352, 0.9999, 0.5319], ["Ga", 0.1664, 0.1664, 0.5317], ["Ga", 0.3333, 0.5007, 0.5318], ["Ga", 0.5002, 0.8338, 0.5331], ["Ga", 0.5007, 0.3334, 0.5316], ["Ga", 0.667, 0.6666, 0.532], ["Ga", 0.8338, 0.9996, 0.532], ["Ga", 0.666, 0.1658, 0.5328], ["Ga", 0.8332, 0.5, 0.5323], ["Ga", 0.0002, 0.8331, 0.5326], ["Ga", 0.9999, 0.3339, 0.5316], ["N", 0.0, 0.5, 0.5186], ["N", 0.1667, 0.8333, 0.5186], ["N", 0.0, 0.0, 0.5186], ["N", 0.1667, 0.3333, 0.5186], ["N", 0.3333, 0.6667, 0.5186], ["N", 0.3333, 0.1667, 0.5186], ["N", 0.5, 0.5, 0.5186], ["N", 0.6667, 0.8333, 0.5186], ["N", 0.5, 0.0, 0.5186], ["N", 0.6667, 0.3333, 0.5186], ["N", 0.8333, 0.6667, 0.5186], ["N", 0.8333, 0.1667, 0.5186], ["Ga", 0.0, 0.5, 0.4777], ["Ga", 0.1667, 0.8333, 0.4777], ["Ga", 0.0, 0.0, 0.4777], ["Ga", 0.1667, 0.3333, 0.4777], ["Ga", 0.3333, 0.6667, 0.4777], ["Ga", 0.3333, 0.1667, 0.4777], ["Ga", 0.5, 0.5, 0.4777], ["Ga", 0.6667, 0.8333, 0.4777], ["Ga", 0.5, 0.0, 0.4777], ["Ga", 0.6667, 0.3333, 0.4777], ["Ga", 0.8333, 0.6667, 0.4777], ["Ga", 0.8333, 0.1667, 0.4777], ["N", 0.1667, 0.6667, 0.4643], ["N", 0.3333, 1.0, 0.4643], ["N", 0.1667, 0.1667, 0.4643], ["N", 0.3333, 0.5, 0.4643], ["N", 0.5, 0.8333, 0.4643], ["N", 0.5, 0.3333, 0.4643], ["N", 0.6667, 0.6667, 0.4643], ["N", 0.8333, 1.0, 0.4643], ["N", 0.6667, 0.1667, 0.4643], ["N", 0.8333, 0.5, 0.4643], ["N", 0.0, 0.8333, 0.4643], ["N", 1.0, 0.3333, 0.4643], ["Ga", 0.1667, 0.6667, 0.4234], ["Ga", 0.3333, 1.0, 0.4234], ["Ga", 0.1667, 0.1667, 0.4234], ["Ga", 0.3333, 0.5, 0.4234], ["Ga", 0.5, 0.8333, 0.4234], ["Ga", 0.5, 0.3333, 0.4234], ["Ga", 0.6667, 0.6667, 0.4234], ["Ga", 0.8333, 1.0, 0.4234], ["Ga", 0.6667, 0.1667, 0.4234], ["Ga", 0.8333, 0.5, 0.4234], ["Ga", 0.0, 0.8333, 0.4234], ["Ga", 1.0, 0.3333, 0.4234], ["N", 0.0, 0.5, 0.41], ["N", 0.1667, 0.8333, 0.41], ["N", 0.0, 0.0, 0.41], ["N", 0.1667, 0.3333, 0.41], ["N", 0.3333, 0.6667, 0.41], ["N", 0.3333, 0.1667, 0.41], ["N", 0.5, 0.5, 0.41], ["N", 0.6667, 0.8333, 0.41], ["N", 0.5, 0.0, 0.41], ["N", 0.6667, 0.3333, 0.41], ["N", 0.8333, 0.6667, 0.41], ["N", 0.8333, 0.1667, 0.41], ["Ga", 0.0, 0.5, 0.3692], ["Ga", 0.1667, 0.8333, 0.3692], ["Ga", 0.0, 0.0, 0.3692], ["Ga", 0.1667, 0.3333, 0.3692], ["Ga", 0.3333, 0.6667, 0.3692], ["Ga", 0.3333, 0.1667, 0.3692], ["Ga", 0.5, 0.5, 0.3692], ["Ga", 0.6667, 0.8333, 0.3692], ["Ga", 0.5, 0.0, 0.3692], ["Ga", 0.6667, 0.3333, 0.3692], ["Ga", 0.8333, 0.6667, 0.3692], ["Ga", 0.8333, 0.1667, 0.3692], ["N", 0.1667, 0.6667, 0.3558], ["N", 0.3333, 1.0, 0.3558], ["N", 0.1667, 0.1667, 0.3558], ["N", 0.3333, 0.5, 0.3558], ["N", 0.5, 0.8333, 0.3558], ["N", 0.5, 0.3333, 0.3558], ["N", 0.6667, 0.6667, 0.3558], ["N", 0.8333, 1.0, 0.3558], ["N", 0.6667, 0.1667, 0.3558], ["N", 0.8333, 0.5, 0.3558], ["N", 0.0, 0.8333, 0.3558], ["N", 1.0, 0.3333, 0.3558], ["H", 0.3333, 1.0, 0.3345], ["H", 0.1667, 0.1667, 0.3345], ["H", 0.3333, 0.5, 0.3345], ["H", 0.5, 0.8333, 0.3345], ["H", 0.6667, 0.6667, 0.3345], ["H", 0.6667, 0.1667, 0.3345], ["H", 0.8333, 0.5, 0.3345], ["H", 0.0, 0.8333, 0.3345], ["H", 1.0, 0.3333, 0.3345], ["Ga", 0.0023, 0.506, 0.9981], ["Ga", 0.1633, 0.8352, 0.0032], ["Ga", 0.994, 0.9991, 0.9998], ["Ga", 0.1598, 0.3323, 0.003], ["Ga", 0.3332, 0.6665, 0.0001], ["Ga", 0.333, 0.1714, 0.0024], ["Ga", 0.4994, 0.5018, 0.0014], ["Ga", 0.6646, 0.8334, 0.9998], ["Ga", 0.4938, 0.9972, 0.9971], ["Ga", 0.6688, 0.3361, 0.9988], ["Ga", 0.8317, 0.6677, 0.0001], ["Ga", 0.8303, 0.1682, 0.9998], ["N", 0.1687, 0.6693, 0.0134], ["N", 0.3338, 0.004, 0.0136], ["N", 0.1617, 0.165, 0.0143], ["N", 0.3308, 0.4999, 0.0141], ["N", 0.4985, 0.8347, 0.0128], ["N", 0.5023, 0.3363, 0.0133], ["N", 0.6654, 0.6674, 0.0137], ["N", 0.8299, 0.0009, 0.0129], ["N", 0.6608, 0.1648, 0.0121], ["N", 0.8343, 0.5022, 0.0132], ["N", 0.9952, 0.8342, 0.0143], ["N", 0.9951, 0.3362, 0.0139], ["Ga", 0.1667, 0.6659, 0.0543], ["Ga", 0.3348, 0.0008, 0.0544], ["Ga", 0.1654, 0.1658, 0.0548], ["Ga", 0.3333, 0.5005, 0.0547], ["Ga", 0.5, 0.8342, 0.0537], ["Ga", 0.5014, 0.3341, 0.0543], ["Ga", 0.6671, 0.6671, 0.0543], ["Ga", 0.833, 0.0002, 0.054], ["Ga", 0.6653, 0.1661, 0.0533], ["Ga", 0.8338, 0.5002, 0.0538], ["Ga", 0.9986, 0.8333, 0.0547], ["Ga", 0.9985, 0.334, 0.0544], ["N", 0.0, 0.5, 0.0676], ["N", 0.1667, 0.8333, 0.0676], ["N", 0.0, 0.0, 0.0676], ["N", 0.1667, 0.3333, 0.0676], ["N", 0.3333, 0.6667, 0.0676], ["N", 0.3333, 0.1667, 0.0676], ["N", 0.5, 0.5, 0.0676], ["N", 0.6667, 0.8333, 0.0676], ["N", 0.5, 0.0, 0.0676], ["N", 0.6667, 0.3333, 0.0676], ["N", 0.8333, 0.6667, 0.0676], ["N", 0.8333, 0.1667, 0.0676], ["Ga", 0.0, 0.5, 0.1085], ["Ga", 0.1667, 0.8333, 0.1085], ["Ga", 0.0, 0.0, 0.1085], ["Ga", 0.1667, 0.3333, 0.1085], ["Ga", 0.3333, 0.6667, 0.1085], ["Ga", 0.3333, 0.1667, 0.1085], ["Ga", 0.5, 0.5, 0.1085], ["Ga", 0.6667, 0.8333, 0.1085], ["Ga", 0.5, 0.0, 0.1085], ["Ga", 0.6667, 0.3333, 0.1085], ["Ga", 0.8333, 0.6667, 0.1085], ["Ga", 0.8333, 0.1667, 0.1085], ["N", 0.1667, 0.6667, 0.1219], ["N", 0.3333, 1.0, 0.1219], ["N", 0.1667, 0.1667, 0.1219], ["N", 0.3333, 0.5, 0.1219], ["N", 0.5, 0.8333, 0.1219], ["N", 0.5, 0.3333, 0.1219], ["N", 0.6667, 0.6667, 0.1219], ["N", 0.8333, 1.0, 0.1219], ["N", 0.6667, 0.1667, 0.1219], ["N", 0.8333, 0.5, 0.1219], ["N", 0.0, 0.8333, 0.1219], ["N", 1.0, 0.3333, 0.1219], ["Ga", 0.1667, 0.6667, 0.1628], ["Ga", 0.3333, 1.0, 0.1628], ["Ga", 0.1667, 0.1667, 0.1628], ["Ga", 0.3333, 0.5, 0.1628], ["Ga", 0.5, 0.8333, 0.1628], ["Ga", 0.5, 0.3333, 0.1628], ["Ga", 0.6667, 0.6667, 0.1628], ["Ga", 0.8333, 1.0, 0.1628], ["Ga", 0.6667, 0.1667, 0.1628], ["Ga", 0.8333, 0.5, 0.1628], ["Ga", 0.0, 0.8333, 0.1628], ["Ga", 1.0, 0.3333, 0.1628], ["N", 0.0, 0.5, 0.1762], ["N", 0.1667, 0.8333, 0.1762], ["N", 0.0, 0.0, 0.1762], ["N", 0.1667, 0.3333, 0.1762], ["N", 0.3333, 0.6667, 0.1762], ["N", 0.3333, 0.1667, 0.1762], ["N", 0.5, 0.5, 0.1762], ["N", 0.6667, 0.8333, 0.1762], ["N", 0.5, 0.0, 0.1762], ["N", 0.6667, 0.3333, 0.1762], ["N", 0.8333, 0.6667, 0.1762], ["N", 0.8333, 0.1667, 0.1762], ["Ga", 0.0, 0.5, 0.2171], ["Ga", 0.1667, 0.8333, 0.2171], ["Ga", 0.0, 0.0, 0.2171], ["Ga", 0.1667, 0.3333, 0.2171], ["Ga", 0.3333, 0.6667, 0.2171], ["Ga", 0.3333, 0.1667, 0.2171], ["Ga", 0.5, 0.5, 0.2171], ["Ga", 0.6667, 0.8333, 0.2171], ["Ga", 0.5, 0.0, 0.2171], ["Ga", 0.6667, 0.3333, 0.2171], ["Ga", 0.8333, 0.6667, 0.2171], ["Ga", 0.8333, 0.1667, 0.2171], ["N", 0.1667, 0.6667, 0.2304], ["N", 0.3333, 1.0, 0.2304], ["N", 0.1667, 0.1667, 0.2304], ["N", 0.3333, 0.5, 0.2304], ["N", 0.5, 0.8333, 0.2304], ["N", 0.5, 0.3333, 0.2304], ["N", 0.6667, 0.6667, 0.2304], ["N", 0.8333, 1.0, 0.2304], ["N", 0.6667, 0.1667, 0.2304], ["N", 0.8333, 0.5, 0.2304], ["N", 0.0, 0.8333, 0.2304], ["N", 1.0, 0.3333, 0.2304], ["H", 0.3333, 1.0, 0.2517], ["H", 0.1667, 0.1667, 0.2517], ["H", 0.3333, 0.5, 0.2517], ["H", 0.5, 0.8333, 0.2517], ["H", 0.6667, 0.6667, 0.2517], ["H", 0.6667, 0.1667, 0.2517], ["H", 0.8333, 0.5, 0.2517], ["H", 0.0, 0.8333, 0.2517], ["H", 1.0, 0.3333, 0.2517], ["O", 0.6192, 0.8989, 0.7813], ["O", 0.7027, 0.6371, 0.8692], ["O", 0.9195, 0.135, 0.7789], ["Ga", 0.3679, 0.8331, 0.7199], ["La", 0.8126, 0.8061, 0.9272], ["Ga", 0.6, 0.9902, 0.8551], ["Ga", 0.2759, 0.9691, 0.834], ["O", 0.163, 0.8544, 0.9651], ["O", 0.8019, 0.8076, 0.8014], ["La", 0.8256, 0.4503, 0.7201], ["La", 0.6971, 0.1417, 0.7852], ["Ga", 0.132, 0.0321, 0.8872], ["N", 0.0267, 0.1428, 0.6811], ["Ga", 0.4608, 0.3023, 0.7354], ["O", 0.2228, 0.9068, 0.7164], ["O", 0.5207, 0.0053, 0.6288], ["O", 0.1468, 0.834, 0.8121], ["Ga", 0.6131, 0.1405, 0.7153], ["Ga", 0.8593, 0.0926, 0.7026], ["N", 0.8084, 0.2285, 0.7108], ["O", 0.7508, 0.1209, 0.8326], ["O", 0.1488, 0.9145, 0.8632], ["O", 0.0111, 0.0372, 0.8251], ["N", 0.8411, 0.5296, 0.9067], ["N", 0.0125, 0.5151, 0.958], ["Ga", 0.9393, 0.9872, 0.789], ["O", 0.48, 0.9873, 0.9583], ["O", 0.5131, 0.6035, 0.8038], ["O", 0.9397, 0.9601, 0.8902], ["O", 0.8862, 0.629, 0.7583], ["O", 0.0126, 0.0126, 0.6255], ["O", 0.8396, 0.1832, 0.9613], ["Ga", 0.871, 0.7947, 0.7408], ["O", 0.6633, 0.3357, 0.6247], ["Ga", 0.2037, 0.556, 0.8606], ["Ga", 0.0069, 0.1626, 0.642], ["O", 0.1602, 0.6208, 0.8927], ["O", 0.6014, 0.2783, 0.8073], ["La", 0.8618, 0.8487, 0.6595], ["La", 0.0925, 0.6491, 0.7858], ["N", 0.36, 0.519, 0.8605], ["O", 0.5385, 0.9716, 0.7336], ["Ga", 0.4214, 0.2106, 0.7907], ["Ga", 0.1859, 0.1872, 0.8306], ["O", 0.6782, 0.6935, 0.7476], ["Ga", 0.6277, 0.8562, 0.7436], ["N", 0.4946, 0.3228, 0.8793], ["O", 0.9935, 0.9852, 0.9607], ["O", 0.2092, 0.9921, 0.9164], ["Ga", 0.1661, 0.0129, 0.9513], ["La", 0.5924, 0.4429, 0.6596], ["Ga", 0.3109, 0.3416, 0.9486], ["O", 0.059, 0.7392, 0.6637], ["O", 0.999, 0.5012, 0.6252], ["O", 0.6861, 0.348, 0.9601], ["O", 0.159, 0.325, 0.625], ["La", 0.9256, 0.7878, 0.8432], ["N", 0.6024, 0.8268, 0.8479], ["O", 0.5649, 0.703, 0.9105], ["O", 0.4719, 0.4729, 0.6227], ["Ga", 0.5787, 0.6239, 0.7131], ["La", 0.177, 0.57, 0.659], ["O", 0.876, 0.5785, 0.8212], ["O", 0.2703, 0.1972, 0.7252], ["Ga", 0.2057, 0.0217, 0.743], ["O", 0.9137, 0.7575, 0.7063], ["O", 0.3436, 0.3075, 0.6709], ["O", 0.0011, 0.4199, 0.8581], ["Ga", 0.1926, 0.5375, 0.7295], ["O", 0.1904, 0.337, 0.8113], ["Ga", 0.625, 0.7951, 0.8107], ["O", 0.8214, 0.656, 0.6262], ["La", 0.7231, 0.2049, 0.6535], ["Ga", 0.4955, 0.6611, 0.9458], ["Ga", 0.8438, 0.512, 0.9462], ["O", 0.5692, 0.4523, 0.7127], ["O", 0.3386, 0.6514, 0.6261], ["O", 0.81, 0.9446, 0.7291], ["O", 0.3296, 0.1637, 0.6222], ["O", 0.3483, 0.0649, 0.7666], ["O", 0.3454, 0.6692, 0.9605], ["Ga", 0.0023, 0.343, 0.9479], ["Ga", 0.3423, 0.5219, 0.8198], ["O", 0.3126, 0.185, 0.9633], ["La", 0.6832, 0.5418, 0.7869], ["O", 0.1075, 0.4449, 0.7611], ["O", 0.6372, 0.6702, 0.6766], ["O", 0.6981, 0.8272, 0.6239], ["O", 0.4736, 0.4965, 0.9624], ["Ga", 0.5215, 0.2351, 0.847], ["O", 0.2324, 0.4514, 0.7015], ["O", 0.9111, 0.3671, 0.7991], ["O", 0.2326, 0.6077, 0.8228], ["O", 0.6061, 0.2623, 0.7427], ["O", 0.0672, 0.5778, 0.7084], ["O", 0.6579, 0.8084, 0.9615], ["O", 0.5244, 0.1511, 0.6836], ["O", 0.7401, 0.9889, 0.6728], ["Ga", 0.3137, 0.3122, 0.6337], ["O", 0.1736, 0.2037, 0.87], ["O", 0.46, 0.0324, 0.848], ["O", 0.8687, 0.1758, 0.6234], ["O", 0.3351, 0.7946, 0.682], ["O", 0.0273, 0.9412, 0.76], ["O", 0.2649, 0.7101, 0.7474], ["O", 0.9454, 0.3099, 0.9107], ["Ga", 0.0737, 0.7478, 0.7016], ["La", 0.6531, 0.1529, 0.9317], ["Ga", 0.0436, 0.3157, 0.7879], ["Ga", 0.9188, 0.5876, 0.6439], ["Ga", 0.8588, 0.4092, 0.8325], ["La", 0.904, 0.1508, 0.8704], ["O", 0.8134, 0.4642, 0.6722], ["Ga", 0.6829, 0.465, 0.8824], ["La", 0.2466, 0.7684, 0.9329], ["O", 0.1482, 0.3265, 0.9642], ["O", 0.2151, 0.8382, 0.6216], ["La", 0.3117, 0.9874, 0.6545], ["O", 0.4549, 0.3672, 0.7708], ["O", 0.6803, 0.0568, 0.8905], ["O", 0.7211, 0.3435, 0.8587], ["O", 0.2917, 0.3896, 0.9148], ["Ga", 0.5495, 0.6721, 0.8713], ["Ga", 0.3521, 0.3652, 0.8815], ["N", 0.336, 0.1616, 0.8257], ["Ga", 0.2028, 0.2691, 0.6961], ["Ga", 0.9678, 0.4752, 0.8943], ["O", 0.8292, 0.6597, 0.9614], ["O", 0.4883, 0.7222, 0.7201], ["La", 0.5351, 0.8107, 0.6545]]}, "definitions": "The barrier for holes is the channel's valence edge less the insulator's, and that for electrons is the insulator's conduction edge less the channel's. By our own rule, the glass's valence edge passes over one filled level for every 20 anions, which in oxides usually puts it 0.2 to 0.7 eV under the highest, and with nitrogen can put it further. Its conduction edge passes over up to as many empty levels that are spread over fewer than ten atoms.", "run_times": ["r²SCAN and HSE06 on the channel's crystal (4 atoms): 11 s on 16 vCPUs (Intel Xeon).", "melt, quench and vibrations of the glass with PET-MAD, 6 runs (114 atoms): 2,826 to 3,160 s each on 4 vCPUs (AMD EPYC).", "r²SCAN relaxation of the glass in the DFT code, 6 runs (114 atoms): 248 to 647 s each on 16 vCPUs (AMD EPYC, Intel Xeon).", "levels of the glass in the DFT code, once with HSE06 and twice with dielectric-dependent PBE0, 6 runs (114 atoms): 462 to 918 s each on 16 vCPUs (AMD EPYC, Intel Xeon).", "melt and quench of the insulator on the channel with PET-MAD, 10 runs (298 atoms): 1,394 to 3,611 s each on 16 vCPUs (AMD EPYC).", "r²SCAN relaxation of the stack in the DFT code, 10 runs (388 atoms): 368 to 933 s each on 16 vCPUs (AMD EPYC, Intel Xeon)."]}